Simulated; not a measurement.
{"formula": "LiCa2InO4", "space_group": "P2/m", "property": "relaxed structure and formation energy", "method": {"name": "r²SCAN", "program": "dft", "known_error": "On oxides and halides in our tests, it missed measured formation enthalpies by 0.07 eV per atom and volumes by 1% on average. Its competing phases and elements may have used any of our builds. Put on one zero, their energies agreed within 0.13 meV per atom in nine of ten, but about one magnetic run in fifty ended in another state."}, "notes": ["A learned potential took the relaxation's first steps, and DFT finished it. No distortion of lower symmetry was looked for, except any that an order of spins or orbitals brings, so the crystal may be unstable against one.", "The hull is built from a list of measured and predicted phases of these elements, in the same method. Most of those were relaxed by a learned potential and then loosely by DFT, which in a few left the potential's cell as it was.", "A label such as Ca1 counts that element's sites, in the structure's order.", "The formation energy is relative to bcc Li, fcc Ca, tetragonal In and O₂ molecules.", "Our list of phases has no other structure of this formula, so none was compared.", "The gap in r²SCAN is typically 20 to 30% too narrow, by our tests."], "structure": {"cell": {"a": 5.532, "b": 3.331, "c": 5.595, "beta": 107.77}, "sites": [["Li", "1a", 0, 0, 0], ["Ca", "1e", 0.5, 0.5, 0], ["Ca", "1g", 0.5, 0, 0.5], ["In", "1f", 0, 0.5, 0.5], ["O", "2m", 0.2324, 0, 0.7459], ["O", "2n", 0.2439, 0.5, 0.2644]], "relaxed_in": "r²SCAN", "before_relaxation": {"source": "a calculated one from the Alexandria database", "space_group": "P2/m", "cell": {"a": 5.584, "b": 3.372, "c": 5.66, "beta": 107.69}, "sites": [["Li", "1a", 0, 0, 0], ["Ca", "1e", 0.5, 0.5, 0], ["Ca", "1g", 0.5, 0, 0.5], ["In", "1f", 0, 0.5, 0.5], ["O", "2m", 0.2342, 0, 0.7476], ["O", "2n", 0.2448, 0.5, 0.2644]]}}, "values": {"formation_energy_eV_per_atom": -2.527, "energy_above_hull_meV_per_atom": 57, "cohesive_energy_eV_per_atom": 4.97, "band_gap_eV": 3.36, "gap_is_direct": false, "least_direct_gap_eV": 3.4, "density_g_per_cm3": 4.5, "volume_Å3_per_atom": 12.27, "magnetic_order": "none", "dimensions_of_bonding": 3, "is_polar": false, "nearest_neighbours_Å": {"In–O": 2.15, "Li–O": 2.19, "Ca–O": 2.31}, "neighbours": {"Li": "6 O (2 at 2.19 and 4 at 2.36 Å) [LiO₆ octahedron, angles 86 to 94°]", "Ca1": "6 O (2 at 2.34 and 4 at 2.39 Å) [CaO₆ octahedron]", "Ca2": "6 O (2 at 2.31 and 4 at 2.32 Å) [CaO₆ octahedron, angles 87 to 93°]", "In": "6 O (2 at 2.15 and 4 at 2.29 Å) [InO₆ octahedron, angles 87 to 93°]", "O1": "1 Li at 2.19 Å, 2 In at 2.29 Å and 3 Ca (1 at 2.31 and 2 at 2.39 Å)", "O2": "1 In at 2.15 Å, 3 Ca (2 at 2.32 and 1 at 2.34 Å) and 2 Li at 2.36 Å"}, "shortest_distances_of_other_pairs_Å": {"Li–Ca": 3.23, "Ca–In": 3.23, "Li–In": 3.26, "Ca–Ca": 3.26, "Li–Li": 3.33, "In–In": 3.33}, "lowest_mixture_of_other_formulas": [{"formula": "CaO", "space_group": "Fm-3m", "share_of_atoms": 0.5, "formation_energy_eV_per_atom": -3.219, "structure_is_from": "the Materials Project"}, {"formula": "LiInO2", "space_group": "I4_1/amd", "share_of_atoms": 0.5, "formation_energy_eV_per_atom": -1.95, "structure_is_from": "the Materials Project"}], "energy_above_that_mixture_meV_per_atom": 57}, "notes_on_the_results": {"notes": ["Through its 6 O, Li shares edges with 2 Li, 6 Ca and 4 In, and corners with 6 Ca. Through its 6 O, Ca1 shares edges with 4 Li, 6 Ca and 2 In, and corners with 6 In. Through its 6 O, Ca2 shares edges with 2 Li, 6 Ca and 4 In, and corners with 6 Li. Through its 6 O, In shares edges with 4 Li, 6 Ca and 2 In, and corners with 6 Ca.", "No moments survive from a start with parallel spins.", "The band gap is indirect, from the zone-boundary point k = (0.5, 0, 0) to Γ. The least direct gap lies at Γ. Here k is in the reciprocal axes of the conventional cell."]}, "run_times": {"relaxation_and_ground_state": ["The learned potential PET-MAD, first guess at the structure, which DFT may not use (8 atoms): 13 s on 4 vCPUs (Intel Xeon).", "r²SCAN single point, 2 runs (8 atoms): 10 s (96 k-points, spin-polarised) and 10 s (384 k-points) on 4 vCPUs (Intel Xeon).", "r²SCAN relaxation (8 atoms, 96 k-points, 5 steps): 9 s on 4 vCPUs (Intel Xeon).", "r²SCAN single point with band energies, 2 runs (8 atoms, 96 k-points): 6 s (bands at 44 k-points) and 12 s (bands at 192 k-points) on 4 vCPUs (Intel Xeon).", "Together these used 4.0 vCPU-minutes."]}}